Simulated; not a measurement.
{"material": "amorphous Be₂Ga₂O₅ on 4H-SiC", "family": "amorphous insulators on GaN and silicon carbide", "design": {"channel": "4H-SiC", "host": "Be", "guest": "Ga", "share": 0.5, "nitrogen": 0}, "what": "one periodic stack of amorphous Be₂Ga₂O₅ and 4H-SiC(0001), with two interfaces", "formula": "Be28Ga28C120H24O82Si120", "method": "Quenched from the melt with the learned potential PET-MAD, and partly relaxed in r²SCAN with the channel's inner planes held. The barriers use this stack's line-up, HSE06 edges for the channel, and dielectric-dependent PBE0 edges for the vibrating glass. The channel is two mirrored halves, whose backs are capped with hydrogen and face each other across a gap.", "check_against_measurements": {"summary": "Barriers for holes were compared with 18 photoemission values from three groups, mostly of simple oxides on GaN. A change of insulator within one group's values was 0.63 eV off, against 1.03 eV for predicting no change, but among the metal oxides alone it was hardly better than predicting no change. Barriers for electrons failed the same check (1.6 eV off, no better than no change), and oxynitrides, the interface's own dipole and the other properties are unchecked.", "properties": {"barrier for holes": {"bar": "missed, with an error in a change of 0.63 eV, where 0.5 was allowed and predicting no change gives 1.03", "least_change_taken_as_resolved": "0.65 eV"}}, "failed": {"barrier for electrons": "an error in a change of 1.63 eV, against a bar of 0.50 and 1.60 for predicting no change"}}, "known_limit": "Against 12 measured cases on GaN and SiC, ten of this method's conduction edges were within about 0.8 eV, as often high as low. MgO's was about 3 eV too low, and that of an oxide of Al and Ti 1.5 eV too high. So a change in the barrier for electrons between insulators was no better than predicting none.", "caveats": ["By our own rule, a cell is partly crystallised if its cations' strongest Bragg peak is over half a perfect crystal's. Glassy ones have 0.15 to 0.4 of it, and some lie between.", "The hybrid's gaps of these glasses can miss those of real films by about 2 eV either way. Silica's is 9.9 eV against a measured 8.9 (Afanas'ev and Stesmans, 2000), and MgO's barriers on GaN are 2.3 eV for holes and 0.1 for electrons, against a measured 1.2 and 2.8 (Supardan and colleagues, 2019)."], "quench_ps": 14.4, "partly_crystallised": false, "strongest_bragg_peak_of_the_cations": 0.166, "barriers_ev": {"electrons": 0.077, "holes": 2.745}, "r2scan_gap_at_one_k_point_ev": 2.819, "largest_force_left_ev_angstrom": 0.073, "structure_from_learned_potential": {"lattice_angstrom": [[9.228, 5.328, 0.0], [-9.228, 5.328, 0.0], [0.0, 0.0, 44.761]], "sites_fractional": [["Si", 0.007, 0.5089, 0.6127], ["Si", 0.1671, 0.8351, 0.6134], ["Si", 0.9983, 0.0018, 0.6126], ["Si", 0.1681, 0.3364, 0.6117], ["Si", 0.3352, 0.6681, 0.6115], ["Si", 0.3317, 0.1719, 0.6133], ["Si", 0.5053, 0.5083, 0.612], ["Si", 0.6646, 0.8365, 0.6106], ["Si", 0.4981, 0.0019, 0.6121], ["Si", 0.6652, 0.3312, 0.6132], ["Si", 0.8353, 0.6694, 0.6136], ["Si", 0.8312, 0.1687, 0.6112], ["C", 0.1699, 0.6707, 0.5977], ["C", 0.3321, 0.0044, 0.5992], ["C", 0.1655, 0.1685, 0.5985], ["C", 0.3356, 0.5011, 0.5978], ["C", 0.4992, 0.836, 0.5975], ["C", 0.5019, 0.3371, 0.5994], ["C", 0.6708, 0.672, 0.5979], ["C", 0.8326, 0.0029, 0.5978], ["C", 0.666, 0.1684, 0.5979], ["C", 0.8341, 0.5005, 0.5999], ["C", 0.0, 0.8351, 0.599], ["C", 0.0005, 0.3374, 0.5991], ["Si", 0.1671, 0.6674, 0.556], ["Si", 0.3326, 0.0006, 0.5566], ["Si", 0.1666, 0.1666, 0.5562], ["Si", 0.3338, 0.5, 0.5559], ["Si", 0.4996, 0.8338, 0.5557], ["Si", 0.5004, 0.3338, 0.5565], ["Si", 0.6677, 0.6676, 0.5559], ["Si", 0.8331, 0.0003, 0.5557], ["Si", 0.6664, 0.1671, 0.5558], ["Si", 0.8334, 0.5, 0.5567], ["Si", 0.9998, 0.8334, 0.5566], ["Si", 0.0001, 0.3343, 0.5562], ["C", 0.1667, 0.5, 0.542], ["C", 0.3333, 0.8333, 0.542], ["C", 0.1667, 1.0, 0.542], ["C", 0.3333, 0.3333, 0.542], ["C", 0.5, 0.6667, 0.542], ["C", 0.5, 0.1667, 0.542], ["C", 0.6667, 0.5, 0.542], ["C", 0.8333, 0.8333, 0.542], ["C", 0.6667, 1.0, 0.542], ["C", 0.8333, 0.3333, 0.542], ["C", 0.0, 0.6667, 0.542], ["C", 0.0, 0.1667, 0.542], ["Si", 0.1667, 0.5, 0.4997], ["Si", 0.3333, 0.8333, 0.4997], ["Si", 0.1667, 1.0, 0.4997], ["Si", 0.3333, 0.3333, 0.4997], ["Si", 0.5, 0.6667, 0.4997], ["Si", 0.5, 0.1667, 0.4997], ["Si", 0.6667, 0.5, 0.4997], ["Si", 0.8333, 0.8333, 0.4997], ["Si", 0.6667, 1.0, 0.4997], ["Si", 0.8333, 0.3333, 0.4997], ["Si", 0.0, 0.6667, 0.4997], ["Si", 0.0, 0.1667, 0.4997], ["C", 0.1667, 0.6667, 0.4856], ["C", 0.3333, 0.0, 0.4856], ["C", 0.1667, 0.1667, 0.4856], ["C", 0.3333, 0.5, 0.4856], ["C", 0.5, 0.8333, 0.4856], ["C", 0.5, 0.3333, 0.4856], ["C", 0.6667, 0.6667, 0.4856], ["C", 0.8333, 0.0, 0.4856], ["C", 0.6667, 0.1667, 0.4856], ["C", 0.8333, 0.5, 0.4856], ["C", 0.0, 0.8333, 0.4856], ["C", 0.0, 0.3333, 0.4856], ["Si", 0.1667, 0.6667, 0.4435], ["Si", 0.3333, 0.0, 0.4435], ["Si", 0.1667, 0.1667, 0.4435], ["Si", 0.3333, 0.5, 0.4435], ["Si", 0.5, 0.8333, 0.4435], ["Si", 0.5, 0.3333, 0.4435], ["Si", 0.6667, 0.6667, 0.4435], ["Si", 0.8333, 0.0, 0.4435], ["Si", 0.6667, 0.1667, 0.4435], ["Si", 0.8333, 0.5, 0.4435], ["Si", 0.0, 0.8333, 0.4435], ["Si", 0.0, 0.3333, 0.4435], ["C", 1.0, 0.5, 0.4295], ["C", 0.1667, 0.8333, 0.4295], ["C", 0.0, 0.0, 0.4295], ["C", 0.1667, 0.3333, 0.4295], ["C", 0.3333, 0.6667, 0.4295], ["C", 0.3333, 0.1667, 0.4295], ["C", 0.5, 0.5, 0.4295], ["C", 0.6667, 0.8333, 0.4295], ["C", 0.5, 1.0, 0.4295], ["C", 0.6667, 0.3333, 0.4295], ["C", 0.8333, 0.6667, 0.4295], ["C", 0.8333, 0.1667, 0.4295], ["Si", 1.0, 0.5, 0.3872], ["Si", 0.1667, 0.8333, 0.3872], ["Si", 0.0, 0.0, 0.3872], ["Si", 0.1667, 0.3333, 0.3872], ["Si", 0.3333, 0.6667, 0.3872], ["Si", 0.3333, 0.1667, 0.3872], ["Si", 0.5, 0.5, 0.3872], ["Si", 0.6667, 0.8333, 0.3872], ["Si", 0.5, 1.0, 0.3872], ["Si", 0.6667, 0.3333, 0.3872], ["Si", 0.8333, 0.6667, 0.3872], ["Si", 0.8333, 0.1667, 0.3872], ["C", 0.1667, 0.6667, 0.3731], ["C", 0.3333, 0.0, 0.3731], ["C", 0.1667, 0.1667, 0.3731], ["C", 0.3333, 0.5, 0.3731], ["C", 0.5, 0.8333, 0.3731], ["C", 0.5, 0.3333, 0.3731], ["C", 0.6667, 0.6667, 0.3731], ["C", 0.8333, 0.0, 0.3731], ["C", 0.6667, 0.1667, 0.3731], ["C", 0.8333, 0.5, 0.3731], ["C", 0.0, 0.8333, 0.3731], ["C", 0.0, 0.3333, 0.3731], ["H", 0.1667, 0.6667, 0.3492], ["H", 0.3333, 0.0, 0.3492], ["H", 0.1667, 0.1667, 0.3492], ["H", 0.3333, 0.5, 0.3492], ["H", 0.5, 0.8333, 0.3492], ["H", 0.5, 0.3333, 0.3492], ["H", 0.6667, 0.6667, 0.3492], ["H", 0.8333, 0.0, 0.3492], ["H", 0.6667, 0.1667, 0.3492], ["H", 0.8333, 0.5, 0.3492], ["H", 0.0, 0.8333, 0.3492], ["H", 0.0, 0.3333, 0.3492], ["Si", 0.0003, 0.505, 0.0005], ["Si", 0.1636, 0.835, 0.0011], ["Si", 0.9995, 0.0097, 0.0003], ["Si", 0.1708, 0.3403, 0.0003], ["Si", 0.3349, 0.6709, 0.9997], ["Si", 0.3245, 0.1638, 0.999], ["Si", 0.5016, 0.5008, 0.9982], ["Si", 0.672, 0.8387, 0.9984], ["Si", 0.4929, 0.0018, 0.0002], ["Si", 0.669, 0.3365, 0.9988], ["Si", 0.8375, 0.6731, 0.0019], ["Si", 0.8285, 0.1642, 0.9986], ["C", 0.167, 0.6695, 0.0144], ["C", 0.3282, 0.0014, 0.0149], ["C", 0.1663, 0.1726, 0.0145], ["C", 0.3372, 0.5046, 0.0136], ["C", 0.502, 0.8374, 0.0129], ["C", 0.4977, 0.3319, 0.0121], ["C", 0.6663, 0.6676, 0.0131], ["C", 0.8332, 0.0038, 0.0149], ["C", 0.6648, 0.1686, 0.0129], ["C", 0.8335, 0.5028, 0.0147], ["C", 0.0004, 0.8408, 0.0144], ["C", 0.9988, 0.3354, 0.0122], ["Si", 0.1669, 0.6673, 0.0564], ["Si", 0.3324, 0.0004, 0.0565], ["Si", 0.1667, 0.1677, 0.0564], ["Si", 0.3345, 0.5008, 0.056], ["Si", 0.5007, 0.8342, 0.0556], ["Si", 0.4994, 0.3329, 0.0553], ["Si", 0.6661, 0.6666, 0.0558], ["Si", 0.8332, 0.0007, 0.0563], ["Si", 0.6664, 0.167, 0.0557], ["Si", 0.8331, 0.5001, 0.0565], ["Si", 0.0001, 0.835, 0.0565], ["Si", 0.9995, 0.3333, 0.0556], ["C", 0.1667, 0.5, 0.0702], ["C", 0.3333, 0.8333, 0.0702], ["C", 0.1667, 1.0, 0.0702], ["C", 0.3333, 0.3333, 0.0702], ["C", 0.5, 0.6667, 0.0702], ["C", 0.5, 0.1667, 0.0702], ["C", 0.6667, 0.5, 0.0702], ["C", 0.8333, 0.8333, 0.0702], ["C", 0.6667, 1.0, 0.0702], ["C", 0.8333, 0.3333, 0.0702], ["C", 0.0, 0.6667, 0.0702], ["C", 0.0, 0.1667, 0.0702], ["Si", 0.1667, 0.5, 0.1125], ["Si", 0.3333, 0.8333, 0.1125], ["Si", 0.1667, 1.0, 0.1125], ["Si", 0.3333, 0.3333, 0.1125], ["Si", 0.5, 0.6667, 0.1125], ["Si", 0.5, 0.1667, 0.1125], ["Si", 0.6667, 0.5, 0.1125], ["Si", 0.8333, 0.8333, 0.1125], ["Si", 0.6667, 1.0, 0.1125], ["Si", 0.8333, 0.3333, 0.1125], ["Si", 0.0, 0.6667, 0.1125], ["Si", 0.0, 0.1667, 0.1125], ["C", 0.1667, 0.6667, 0.1266], ["C", 0.3333, 0.0, 0.1266], ["C", 0.1667, 0.1667, 0.1266], ["C", 0.3333, 0.5, 0.1266], ["C", 0.5, 0.8333, 0.1266], ["C", 0.5, 0.3333, 0.1266], ["C", 0.6667, 0.6667, 0.1266], ["C", 0.8333, 0.0, 0.1266], ["C", 0.6667, 0.1667, 0.1266], ["C", 0.8333, 0.5, 0.1266], ["C", 0.0, 0.8333, 0.1266], ["C", 0.0, 0.3333, 0.1266], ["Si", 0.1667, 0.6667, 0.1688], ["Si", 0.3333, 0.0, 0.1688], ["Si", 0.1667, 0.1667, 0.1688], ["Si", 0.3333, 0.5, 0.1688], ["Si", 0.5, 0.8333, 0.1688], ["Si", 0.5, 0.3333, 0.1688], ["Si", 0.6667, 0.6667, 0.1688], ["Si", 0.8333, 0.0, 0.1688], ["Si", 0.6667, 0.1667, 0.1688], ["Si", 0.8333, 0.5, 0.1688], ["Si", 0.0, 0.8333, 0.1688], ["Si", 0.0, 0.3333, 0.1688], ["C", 1.0, 0.5, 0.1827], ["C", 0.1667, 0.8333, 0.1827], ["C", 0.0, 0.0, 0.1827], ["C", 0.1667, 0.3333, 0.1827], ["C", 0.3333, 0.6667, 0.1827], ["C", 0.3333, 0.1667, 0.1827], ["C", 0.5, 0.5, 0.1827], ["C", 0.6667, 0.8333, 0.1827], ["C", 0.5, 1.0, 0.1827], ["C", 0.6667, 0.3333, 0.1827], ["C", 0.8333, 0.6667, 0.1827], ["C", 0.8333, 0.1667, 0.1827], ["Si", 1.0, 0.5, 0.225], ["Si", 0.1667, 0.8333, 0.225], ["Si", 0.0, 0.0, 0.225], ["Si", 0.1667, 0.3333, 0.225], ["Si", 0.3333, 0.6667, 0.225], ["Si", 0.3333, 0.1667, 0.225], ["Si", 0.5, 0.5, 0.225], ["Si", 0.6667, 0.8333, 0.225], ["Si", 0.5, 1.0, 0.225], ["Si", 0.6667, 0.3333, 0.225], ["Si", 0.8333, 0.6667, 0.225], ["Si", 0.8333, 0.1667, 0.225], ["C", 0.1667, 0.6667, 0.2391], ["C", 0.3333, 0.0, 0.2391], ["C", 0.1667, 0.1667, 0.2391], ["C", 0.3333, 0.5, 0.2391], ["C", 0.5, 0.8333, 0.2391], ["C", 0.5, 0.3333, 0.2391], ["C", 0.6667, 0.6667, 0.2391], ["C", 0.8333, 0.0, 0.2391], ["C", 0.6667, 0.1667, 0.2391], ["C", 0.8333, 0.5, 0.2391], ["C", 0.0, 0.8333, 0.2391], ["C", 0.0, 0.3333, 0.2391], ["H", 0.1667, 0.6667, 0.263], ["H", 0.3333, 0.0, 0.263], ["H", 0.1667, 0.1667, 0.263], ["H", 0.3333, 0.5, 0.263], ["H", 0.5, 0.8333, 0.263], ["H", 0.5, 0.3333, 0.263], ["H", 0.6667, 0.6667, 0.263], ["H", 0.8333, 0.0, 0.263], ["H", 0.6667, 0.1667, 0.263], ["H", 0.8333, 0.5, 0.263], ["H", 0.0, 0.8333, 0.263], ["H", 0.0, 0.3333, 0.263], ["O", 0.4117, 0.3216, 0.9047], ["Be", 0.6844, 0.0976, 0.7384], ["O", 0.5868, 0.3972, 0.8103], ["Be", 0.2773, 0.3816, 0.7142], ["O", 0.4369, 0.8088, 0.6975], ["Be", 0.8491, 0.2147, 0.8259], ["O", 0.0937, 0.6901, 0.7031], ["Ga", 0.359, 0.0511, 0.8833], ["O", 0.7379, 0.0992, 0.8477], ["Ga", 0.9581, 0.4475, 0.9259], ["O", 0.7574, 0.9045, 0.7622], ["Be", 0.6787, 0.9227, 0.842], ["Ga", 0.2821, 0.7729, 0.8339], ["O", 0.6529, 0.3131, 0.651], ["Be", 0.0673, 0.7951, 0.7258], ["Ga", 0.7003, 0.52, 0.9468], ["Be", 0.4839, 0.473, 0.9209], ["O", 0.8357, 0.4708, 0.7633], ["O", 0.8584, 0.6748, 0.9648], ["Ga", 0.5705, 0.1051, 0.8446], ["O", 0.3584, 0.6883, 0.7522], ["O", 0.2823, 0.1324, 0.9626], ["Ga", 0.476, 0.9871, 0.6868], ["O", 0.8368, 0.6603, 0.6504], ["Be", 0.3734, 0.8316, 0.7631], ["Ga", 0.9429, 0.6548, 0.8763], ["O", 0.9631, 0.8179, 0.8606], ["Ga", 0.2369, 0.2236, 0.7727], ["Be", 0.4907, 0.4695, 0.8182], ["O", 0.6517, 0.5401, 0.9098], ["O", 0.3298, 0.6369, 0.8509], ["O", 0.5347, 0.2138, 0.8708], ["Be", 0.2462, 0.27, 0.6705], ["O", 0.8251, 0.9918, 0.7062], ["O", 0.1384, 0.2263, 0.6991], ["Ga", 0.3254, 0.5347, 0.7756], ["O", 0.7046, 0.8553, 0.9631], ["O", 0.822, 0.1604, 0.6487], ["O", 0.2689, 0.8657, 0.7406], ["O", 0.9782, 0.0677, 0.8588], ["Be", 0.6729, 0.9377, 0.9005], ["O", 0.0567, 0.3388, 0.8574], ["Be", 0.0542, 0.955, 0.7762], ["O", 0.7813, 0.4867, 0.8625], ["O", 0.6531, 0.1219, 0.7048], ["O", 0.0066, 0.5306, 0.9637], ["O", 0.159, 0.8203, 0.6492], ["Ga", 0.4851, 0.6449, 0.8723], ["Be", 0.5549, 0.0102, 0.791], ["Be", 0.5417, 0.2639, 0.7917], ["O", 0.9525, 0.6177, 0.9166], ["O", 0.6139, 0.8381, 0.873], ["Ga", 0.7818, 0.4744, 0.8213], ["O", 0.3908, 0.9429, 0.8548], ["Be", 0.9072, 0.8049, 0.8259], ["O", 0.5273, 0.9977, 0.7564], ["Ga", 0.0203, 0.0598, 0.7167], ["O", 0.841, 0.3417, 0.8109], ["Be", 0.7656, 0.1334, 0.9282], ["O", 0.5434, 0.1335, 0.8052], ["O", 0.1007, 0.6572, 0.8555], ["Ga", 0.1529, 0.5273, 0.8699], ["O", 0.6619, 0.4224, 0.6999], ["O", 0.5254, 0.536, 0.6485], ["O", 0.2113, 0.0827, 0.8769], ["O", 0.8631, 0.6598, 0.8078], ["Ga", 0.0935, 0.4214, 0.6758], ["O", 0.1433, 0.5156, 0.9108], ["O", 0.4538, 0.0015, 0.9651], ["O", 0.3313, 0.6667, 0.9636], ["O", 0.6093, 0.0233, 0.9155], ["Be", 0.0755, 0.6851, 0.668], ["O", 0.1693, 0.3385, 0.6486], ["O", 0.4193, 0.5699, 0.9105], ["O", 0.8187, 0.1441, 0.9623], ["Be", 0.1908, 0.8546, 0.7726], ["O", 0.029, 0.5283, 0.6498], ["Ga", 0.6779, 0.4476, 0.7413], ["O", 0.2848, 0.8231, 0.7946], ["Ga", 0.4018, 0.0788, 0.7432], ["O", 0.16, 0.478, 0.7966], ["Be", 0.4754, 0.985, 0.932], ["O", 0.9332, 0.3543, 0.6977], ["Be", 0.8855, 0.0958, 0.7716], ["Be", 0.9359, 0.0209, 0.8249], ["Be", 0.8776, 0.6489, 0.7726], ["Be", 0.1434, 0.1786, 0.9485], ["O", 0.8137, 0.1892, 0.7597], ["Be", 0.2878, 0.9871, 0.9511], ["Ga", 0.4906, 0.696, 0.6729], ["O", 0.8301, 0.0176, 0.9144], ["Ga", 0.7725, 0.8033, 0.7281], ["Ga", 0.7688, 0.2679, 0.6779], ["O", 0.9849, 0.0073, 0.6487], ["O", 0.1305, 0.2149, 0.9143], ["Ga", 0.2741, 0.5187, 0.938], ["O", 0.5168, 0.4989, 0.961], ["O", 0.505, 0.0129, 0.6477], ["O", 0.2887, 0.3111, 0.8099], ["O", 0.3869, 0.3725, 0.6915], ["Be", 0.84, 0.9925, 0.9497], ["O", 0.745, 0.6405, 0.7505], ["O", 0.5159, 0.5096, 0.8531], ["Ga", 0.2594, 0.6848, 0.7168], ["O", 0.9764, 0.8686, 0.7144], ["Ga", 0.5822, 0.4067, 0.8774], ["O", 0.8705, 0.2726, 0.9088], ["O", 0.0236, 0.9533, 0.8094], ["O", 0.6892, 0.355, 0.9621], ["O", 0.3333, 0.9674, 0.9189], ["Ga", 0.6803, 0.5753, 0.6752], ["Be", 0.0091, 0.6892, 0.9501], ["O", 0.2489, 0.0568, 0.7688], ["O", 0.3413, 0.6603, 0.6474], ["Ga", 0.4778, 0.2736, 0.681], ["Ga", 0.6468, 0.7891, 0.7935], ["O", 0.6602, 0.8434, 0.6481], ["O", 0.1512, 0.8322, 0.9638], ["O", 0.3963, 0.0967, 0.7017], ["O", 0.2489, 0.5152, 0.7014], ["O", 0.7759, 0.8619, 0.8257], ["O", 0.941, 0.1579, 0.8072], ["O", 0.3271, 0.1946, 0.6499], ["O", 0.3007, 0.3847, 0.7494], ["O", 0.1882, 0.3432, 0.963], ["Ga", 0.9718, 0.1781, 0.8901], ["Be", 0.8484, 0.339, 0.7752], ["Ga", 0.8254, 0.9975, 0.6659], ["Ga", 0.1267, 0.3262, 0.8198], ["O", 0.6325, 0.6897, 0.6982], ["Be", 0.2555, 0.2176, 0.8972], ["O", 0.5015, 0.5975, 0.796], ["O", 0.0346, 0.0929, 0.759], ["O", 0.0298, 0.7937, 0.7632], ["Be", 0.0553, 0.9827, 0.866], ["O", 0.5241, 0.2729, 0.7568], ["O", 0.5685, 0.8984, 0.8105], ["O", 0.0007, 0.0383, 0.9636]]}, "structure_after_r2scan": {"lattice_angstrom": [[9.228, 5.328, 0.0], [-9.228, 5.328, 0.0], [0.0, 0.0, 44.761]], "sites_fractional": [["Si", 0.0064, 0.5048, 0.6127], ["Si", 0.1661, 0.8311, 0.6136], ["Si", 0.9978, 0.9981, 0.6127], ["Si", 0.1676, 0.3325, 0.6118], ["Si", 0.3342, 0.6647, 0.6117], ["Si", 0.3309, 0.1674, 0.613], ["Si", 0.5036, 0.5045, 0.6118], ["Si", 0.6641, 0.8332, 0.6106], ["Si", 0.4977, 0.9983, 0.6121], ["Si", 0.6646, 0.3276, 0.6129], ["Si", 0.8335, 0.6649, 0.6137], ["Si", 0.8307, 0.165, 0.6113], ["C", 0.1691, 0.6675, 0.5977], ["C", 0.3316, 0.0006, 0.5992], ["C", 0.165, 0.1651, 0.5984], ["C", 0.3342, 0.4979, 0.5978], ["C", 0.4986, 0.8328, 0.5976], ["C", 0.501, 0.334, 0.5994], ["C", 0.6696, 0.6686, 0.5979], ["C", 0.8322, 0.9998, 0.5979], ["C", 0.6656, 0.165, 0.5979], ["C", 0.8336, 0.4973, 0.5998], ["C", 0.9992, 0.8318, 0.5992], ["C", 1.0, 0.3338, 0.5993], ["Si", 0.1672, 0.667, 0.556], ["Si", 0.3325, 0.9998, 0.5566], ["Si", 0.1664, 0.166, 0.5562], ["Si", 0.3336, 0.4995, 0.5559], ["Si", 0.4994, 0.8332, 0.5558], ["Si", 0.5002, 0.3334, 0.5564], ["Si", 0.6676, 0.6672, 0.5559], ["Si", 0.833, 0.9997, 0.5558], ["Si", 0.6664, 0.1665, 0.5558], ["Si", 0.8335, 0.4994, 0.5567], ["Si", 0.9997, 0.8328, 0.5567], ["Si", 0.0, 0.3337, 0.5563], ["C", 0.1667, 0.5, 0.542], ["C", 0.3333, 0.8333, 0.542], ["C", 0.1667, 1.0, 0.542], ["C", 0.3333, 0.3333, 0.542], ["C", 0.5, 0.6667, 0.542], ["C", 0.5, 0.1667, 0.542], ["C", 0.6667, 0.5, 0.542], ["C", 0.8333, 0.8333, 0.542], ["C", 0.6667, 1.0, 0.542], ["C", 0.8333, 0.3333, 0.542], ["C", 0.0, 0.6667, 0.542], ["C", 0.0, 0.1667, 0.542], ["Si", 0.1667, 0.5, 0.4997], ["Si", 0.3333, 0.8333, 0.4997], ["Si", 0.1667, 1.0, 0.4997], ["Si", 0.3333, 0.3333, 0.4997], ["Si", 0.5, 0.6667, 0.4997], ["Si", 0.5, 0.1667, 0.4997], ["Si", 0.6667, 0.5, 0.4997], ["Si", 0.8333, 0.8333, 0.4997], ["Si", 0.6667, 1.0, 0.4997], ["Si", 0.8333, 0.3333, 0.4997], ["Si", 0.0, 0.6667, 0.4997], ["Si", 0.0, 0.1667, 0.4997], ["C", 0.1667, 0.6667, 0.4856], ["C", 0.3333, 0.0, 0.4856], ["C", 0.1667, 0.1667, 0.4856], ["C", 0.3333, 0.5, 0.4856], ["C", 0.5, 0.8333, 0.4856], ["C", 0.5, 0.3333, 0.4856], ["C", 0.6667, 0.6667, 0.4856], ["C", 0.8333, 0.0, 0.4856], ["C", 0.6667, 0.1667, 0.4856], ["C", 0.8333, 0.5, 0.4856], ["C", 0.0, 0.8333, 0.4856], ["C", 0.0, 0.3333, 0.4856], ["Si", 0.1667, 0.6667, 0.4435], ["Si", 0.3333, 0.0, 0.4435], ["Si", 0.1667, 0.1667, 0.4435], ["Si", 0.3333, 0.5, 0.4435], ["Si", 0.5, 0.8333, 0.4435], ["Si", 0.5, 0.3333, 0.4435], ["Si", 0.6667, 0.6667, 0.4435], ["Si", 0.8333, 0.0, 0.4435], ["Si", 0.6667, 0.1667, 0.4435], ["Si", 0.8333, 0.5, 0.4435], ["Si", 0.0, 0.8333, 0.4435], ["Si", 0.0, 0.3333, 0.4435], ["C", 1.0, 0.5, 0.4295], ["C", 0.1667, 0.8333, 0.4295], ["C", 0.0, 0.0, 0.4295], ["C", 0.1667, 0.3333, 0.4295], ["C", 0.3333, 0.6667, 0.4295], ["C", 0.3333, 0.1667, 0.4295], ["C", 0.5, 0.5, 0.4295], ["C", 0.6667, 0.8333, 0.4295], ["C", 0.5, 1.0, 0.4295], ["C", 0.6667, 0.3333, 0.4295], ["C", 0.8333, 0.6667, 0.4295], ["C", 0.8333, 0.1667, 0.4295], ["Si", 1.0, 0.5, 0.3872], ["Si", 0.1667, 0.8333, 0.3872], ["Si", 0.0, 0.0, 0.3872], ["Si", 0.1667, 0.3333, 0.3872], ["Si", 0.3333, 0.6667, 0.3872], ["Si", 0.3333, 0.1667, 0.3872], ["Si", 0.5, 0.5, 0.3872], ["Si", 0.6667, 0.8333, 0.3872], ["Si", 0.5, 1.0, 0.3872], ["Si", 0.6667, 0.3333, 0.3872], ["Si", 0.8333, 0.6667, 0.3872], ["Si", 0.8333, 0.1667, 0.3872], ["C", 0.1667, 0.6667, 0.3731], ["C", 0.3333, 0.0, 0.3731], ["C", 0.1667, 0.1667, 0.3731], ["C", 0.3333, 0.5, 0.3731], ["C", 0.5, 0.8333, 0.3731], ["C", 0.5, 0.3333, 0.3731], ["C", 0.6667, 0.6667, 0.3731], ["C", 0.8333, 0.0, 0.3731], ["C", 0.6667, 0.1667, 0.3731], ["C", 0.8333, 0.5, 0.3731], ["C", 0.0, 0.8333, 0.3731], ["C", 0.0, 0.3333, 0.3731], ["H", 0.1667, 0.6667, 0.3492], ["H", 0.3333, 0.0, 0.3492], ["H", 0.1667, 0.1667, 0.3492], ["H", 0.3333, 0.5, 0.3492], ["H", 0.5, 0.8333, 0.3492], ["H", 0.5, 0.3333, 0.3492], ["H", 0.6667, 0.6667, 0.3492], ["H", 0.8333, 0.0, 0.3492], ["H", 0.6667, 0.1667, 0.3492], ["H", 0.8333, 0.5, 0.3492], ["H", 0.0, 0.8333, 0.3492], ["H", 0.0, 0.3333, 0.3492], ["Si", 0.0, 0.5013, 0.0007], ["Si", 0.1632, 0.8313, 0.0011], ["Si", 0.9991, 0.0056, 0.0006], ["Si", 0.1705, 0.3364, 0.0002], ["Si", 0.3349, 0.6677, 0.9996], ["Si", 0.3248, 0.1605, 0.9991], ["Si", 0.5014, 0.4973, 0.9983], ["Si", 0.6716, 0.835, 0.9986], ["Si", 0.4936, 0.9989, 0.0004], ["Si", 0.6686, 0.3328, 0.9992], ["Si", 0.8375, 0.6698, 0.0018], ["Si", 0.8282, 0.1607, 0.9986], ["C", 0.1671, 0.6665, 0.0143], ["C", 0.3284, 0.9983, 0.0149], ["C", 0.1663, 0.1694, 0.0146], ["C", 0.3368, 0.5015, 0.0135], ["C", 0.5019, 0.8346, 0.0128], ["C", 0.4974, 0.3289, 0.0122], ["C", 0.6663, 0.6647, 0.0131], ["C", 0.8328, 0.0007, 0.0149], ["C", 0.6649, 0.1655, 0.0131], ["C", 0.8336, 0.5001, 0.0147], ["C", 0.0002, 0.8376, 0.0144], ["C", 0.9986, 0.332, 0.0121], ["Si", 0.167, 0.6668, 0.0563], ["Si", 0.3322, 0.9998, 0.0565], ["Si", 0.1667, 0.1672, 0.0564], ["Si", 0.3345, 0.5002, 0.0559], ["Si", 0.5007, 0.8336, 0.0556], ["Si", 0.4991, 0.3321, 0.0554], ["Si", 0.6661, 0.6661, 0.0558], ["Si", 0.833, 0.0001, 0.0563], ["Si", 0.6664, 0.1663, 0.0557], ["Si", 0.8331, 0.4997, 0.0565], ["Si", 0.9999, 0.8344, 0.0565], ["Si", 0.9994, 0.3326, 0.0556], ["C", 0.1667, 0.5, 0.0702], ["C", 0.3333, 0.8333, 0.0702], ["C", 0.1667, 1.0, 0.0702], ["C", 0.3333, 0.3333, 0.0702], ["C", 0.5, 0.6667, 0.0702], ["C", 0.5, 0.1667, 0.0702], ["C", 0.6667, 0.5, 0.0702], ["C", 0.8333, 0.8333, 0.0702], ["C", 0.6667, 1.0, 0.0702], ["C", 0.8333, 0.3333, 0.0702], ["C", 0.0, 0.6667, 0.0702], ["C", 0.0, 0.1667, 0.0702], ["Si", 0.1667, 0.5, 0.1125], ["Si", 0.3333, 0.8333, 0.1125], ["Si", 0.1667, 1.0, 0.1125], ["Si", 0.3333, 0.3333, 0.1125], ["Si", 0.5, 0.6667, 0.1125], ["Si", 0.5, 0.1667, 0.1125], ["Si", 0.6667, 0.5, 0.1125], ["Si", 0.8333, 0.8333, 0.1125], ["Si", 0.6667, 1.0, 0.1125], ["Si", 0.8333, 0.3333, 0.1125], ["Si", 0.0, 0.6667, 0.1125], ["Si", 0.0, 0.1667, 0.1125], ["C", 0.1667, 0.6667, 0.1266], ["C", 0.3333, 0.0, 0.1266], ["C", 0.1667, 0.1667, 0.1266], ["C", 0.3333, 0.5, 0.1266], ["C", 0.5, 0.8333, 0.1266], ["C", 0.5, 0.3333, 0.1266], ["C", 0.6667, 0.6667, 0.1266], ["C", 0.8333, 0.0, 0.1266], ["C", 0.6667, 0.1667, 0.1266], ["C", 0.8333, 0.5, 0.1266], ["C", 0.0, 0.8333, 0.1266], ["C", 0.0, 0.3333, 0.1266], ["Si", 0.1667, 0.6667, 0.1688], ["Si", 0.3333, 0.0, 0.1688], ["Si", 0.1667, 0.1667, 0.1688], ["Si", 0.3333, 0.5, 0.1688], ["Si", 0.5, 0.8333, 0.1688], ["Si", 0.5, 0.3333, 0.1688], ["Si", 0.6667, 0.6667, 0.1688], ["Si", 0.8333, 0.0, 0.1688], ["Si", 0.6667, 0.1667, 0.1688], ["Si", 0.8333, 0.5, 0.1688], ["Si", 0.0, 0.8333, 0.1688], ["Si", 0.0, 0.3333, 0.1688], ["C", 1.0, 0.5, 0.1827], ["C", 0.1667, 0.8333, 0.1827], ["C", 0.0, 0.0, 0.1827], ["C", 0.1667, 0.3333, 0.1827], ["C", 0.3333, 0.6667, 0.1827], ["C", 0.3333, 0.1667, 0.1827], ["C", 0.5, 0.5, 0.1827], ["C", 0.6667, 0.8333, 0.1827], ["C", 0.5, 1.0, 0.1827], ["C", 0.6667, 0.3333, 0.1827], ["C", 0.8333, 0.6667, 0.1827], ["C", 0.8333, 0.1667, 0.1827], ["Si", 1.0, 0.5, 0.225], ["Si", 0.1667, 0.8333, 0.225], ["Si", 0.0, 0.0, 0.225], ["Si", 0.1667, 0.3333, 0.225], ["Si", 0.3333, 0.6667, 0.225], ["Si", 0.3333, 0.1667, 0.225], ["Si", 0.5, 0.5, 0.225], ["Si", 0.6667, 0.8333, 0.225], ["Si", 0.5, 1.0, 0.225], ["Si", 0.6667, 0.3333, 0.225], ["Si", 0.8333, 0.6667, 0.225], ["Si", 0.8333, 0.1667, 0.225], ["C", 0.1667, 0.6667, 0.2391], ["C", 0.3333, 0.0, 0.2391], ["C", 0.1667, 0.1667, 0.2391], ["C", 0.3333, 0.5, 0.2391], ["C", 0.5, 0.8333, 0.2391], ["C", 0.5, 0.3333, 0.2391], ["C", 0.6667, 0.6667, 0.2391], ["C", 0.8333, 0.0, 0.2391], ["C", 0.6667, 0.1667, 0.2391], ["C", 0.8333, 0.5, 0.2391], ["C", 0.0, 0.8333, 0.2391], ["C", 0.0, 0.3333, 0.2391], ["H", 0.1667, 0.6667, 0.263], ["H", 0.3333, 0.0, 0.263], ["H", 0.1667, 0.1667, 0.263], ["H", 0.3333, 0.5, 0.263], ["H", 0.5, 0.8333, 0.263], ["H", 0.5, 0.3333, 0.263], ["H", 0.6667, 0.6667, 0.263], ["H", 0.8333, 0.0, 0.263], ["H", 0.6667, 0.1667, 0.263], ["H", 0.8333, 0.5, 0.263], ["H", 0.0, 0.8333, 0.263], ["H", 0.0, 0.3333, 0.263], ["O", 0.4118, 0.3069, 0.9038], ["Be", 0.6878, 0.0802, 0.7378], ["O", 0.5927, 0.3795, 0.8106], ["Be", 0.2747, 0.3646, 0.7142], ["O", 0.441, 0.7951, 0.6977], ["Be", 0.8427, 0.1882, 0.824], ["O", 0.0981, 0.6778, 0.7028], ["Ga", 0.3581, 0.0341, 0.8828], ["O", 0.7376, 0.0795, 0.8472], ["Ga", 0.9632, 0.4392, 0.9262], ["O", 0.7603, 0.8854, 0.7623], ["Be", 0.6792, 0.9032, 0.8423], ["Ga", 0.2843, 0.7538, 0.8337], ["O", 0.651, 0.3068, 0.6506], ["Be", 0.0602, 0.7735, 0.7249], ["Ga", 0.7002, 0.513, 0.9474], ["Be", 0.4833, 0.4571, 0.9204], ["O", 0.8411, 0.4533, 0.7626], ["O", 0.8589, 0.6694, 0.9646], ["Ga", 0.5704, 0.086, 0.8449], ["O", 0.362, 0.6682, 0.7529], ["O", 0.2818, 0.1259, 0.9627], ["Ga", 0.4763, 0.9717, 0.6865], ["O", 0.8303, 0.6515, 0.6504], ["Be", 0.3747, 0.8104, 0.7638], ["Ga", 0.9476, 0.638, 0.876], ["O", 0.9661, 0.7997, 0.8599], ["Ga", 0.2345, 0.1993, 0.7723], ["Be", 0.5118, 0.4647, 0.8186], ["O", 0.6514, 0.5234, 0.9098], ["O", 0.3355, 0.6218, 0.8512], ["O", 0.5344, 0.1966, 0.8705], ["Be", 0.2448, 0.2588, 0.67], ["O", 0.8251, 0.9768, 0.7062], ["O", 0.1384, 0.2093, 0.6989], ["Ga", 0.3259, 0.5116, 0.7757], ["O", 0.704, 0.8488, 0.9632], ["O", 0.8206, 0.1542, 0.6489], ["O", 0.2769, 0.8469, 0.7409], ["O", 0.9746, 0.0462, 0.8588], ["Be", 0.6741, 0.9274, 0.9009], ["O", 0.07, 0.3217, 0.8585], ["Be", 0.0475, 0.9311, 0.7755], ["O", 0.7851, 0.4684, 0.8628], ["O", 0.6535, 0.1075, 0.7046], ["O", 0.0069, 0.5249, 0.9638], ["O", 0.1586, 0.8143, 0.6493], ["Ga", 0.4908, 0.6308, 0.8726], ["Be", 0.5565, 0.9907, 0.7912], ["Be", 0.5454, 0.2455, 0.7919], ["O", 0.9579, 0.6098, 0.9164], ["O", 0.6177, 0.8245, 0.8737], ["Ga", 0.7878, 0.4544, 0.8215], ["O", 0.3907, 0.9237, 0.8551], ["Be", 0.9088, 0.7833, 0.8255], ["O", 0.5329, 0.9798, 0.7566], ["Ga", 0.0202, 0.0408, 0.7156], ["O", 0.8439, 0.3213, 0.8102], ["Be", 0.7687, 0.126, 0.928], ["O", 0.5454, 0.1141, 0.8054], ["O", 0.1025, 0.6354, 0.8552], ["Ga", 0.1599, 0.5103, 0.8704], ["O", 0.66, 0.4054, 0.6998], ["O", 0.5215, 0.5298, 0.6485], ["O", 0.2101, 0.0652, 0.8767], ["O", 0.8663, 0.6389, 0.8074], ["Ga", 0.0905, 0.4117, 0.6758], ["O", 0.1478, 0.5047, 0.9112], ["O", 0.4557, 0.9983, 0.9652], ["O", 0.3339, 0.6623, 0.9635], ["O", 0.6106, 0.015, 0.9152], ["Be", 0.0823, 0.6775, 0.6678], ["O", 0.1686, 0.3305, 0.6489], ["O", 0.4208, 0.5553, 0.9104], ["O", 0.8173, 0.1375, 0.9623], ["Be", 0.1968, 0.8445, 0.772], ["O", 0.0295, 0.5217, 0.6499], ["Ga", 0.681, 0.4294, 0.7412], ["O", 0.2864, 0.8064, 0.7946], ["Ga", 0.4082, 0.0606, 0.7432], ["O", 0.1616, 0.4563, 0.797], ["Be", 0.4781, 0.9793, 0.9323], ["O", 0.9298, 0.3424, 0.6977], ["Be", 0.8862, 0.0737, 0.7708], ["Be", 0.9328, 0.9981, 0.8249], ["Be", 0.8816, 0.6293, 0.7721], ["Be", 0.1456, 0.1692, 0.9489], ["O", 0.8184, 0.1711, 0.7591], ["Be", 0.2899, 0.9812, 0.9514], ["Ga", 0.494, 0.6861, 0.6718], ["O", 0.8312, 0.0092, 0.9147], ["Ga", 0.771, 0.7845, 0.7276], ["Ga", 0.7644, 0.2596, 0.678], ["O", 0.984, 0.0018, 0.6489], ["O", 0.132, 0.198, 0.9145], ["Ga", 0.2802, 0.5124, 0.9387], ["O", 0.5168, 0.4925, 0.961], ["O", 0.5043, 0.0078, 0.6478], ["O", 0.279, 0.2785, 0.8097], ["O", 0.3867, 0.3595, 0.6915], ["Be", 0.84, 0.9855, 0.9503], ["O", 0.7493, 0.6227, 0.7501], ["O", 0.5266, 0.499, 0.853], ["Ga", 0.264, 0.6709, 0.7173], ["O", 0.9732, 0.8486, 0.7136], ["Ga", 0.5852, 0.3897, 0.8776], ["O", 0.8752, 0.2645, 0.9087], ["O", 0.0198, 0.9313, 0.8086], ["O", 0.6877, 0.3483, 0.9627], ["O", 0.3352, 0.9593, 0.9192], ["Ga", 0.6748, 0.5577, 0.6749], ["Be", 0.01, 0.6818, 0.9501], ["O", 0.2534, 0.0356, 0.7685], ["O", 0.3406, 0.6556, 0.6477], ["Ga", 0.4722, 0.2555, 0.6809], ["Ga", 0.6475, 0.77, 0.7933], ["O", 0.6599, 0.8385, 0.6482], ["O", 0.1514, 0.8269, 0.9638], ["O", 0.3956, 0.0801, 0.7019], ["O", 0.2428, 0.497, 0.7024], ["O", 0.7739, 0.8397, 0.826], ["O", 0.9375, 0.1336, 0.8067], ["O", 0.3245, 0.1842, 0.6497], ["O", 0.2994, 0.362, 0.7493], ["O", 0.1897, 0.3368, 0.9629], ["Ga", 0.9753, 0.164, 0.89], ["Be", 0.854, 0.3215, 0.7744], ["Ga", 0.8249, 0.992, 0.666], ["Ga", 0.1246, 0.3019, 0.8199], ["O", 0.6309, 0.6738, 0.6983], ["Be", 0.2553, 0.2006, 0.8969], ["O", 0.5048, 0.5769, 0.7958], ["O", 0.0347, 0.0688, 0.7583], ["O", 0.0326, 0.7758, 0.7623], ["Be", 0.0542, 0.9643, 0.866], ["O", 0.5303, 0.2544, 0.7571], ["O", 0.5683, 0.8774, 0.8105], ["O", 0.0001, 0.0325, 0.9639]]}, "definitions": "The barrier for holes is the channel's valence edge less the insulator's, and that for electrons is the insulator's conduction edge less the channel's. By our own rule, the glass's valence edge passes over one filled level for every 20 anions, which in oxides usually puts it 0.2 to 0.7 eV under the highest, and with nitrogen can put it further. Its conduction edge passes over up to as many empty levels that are spread over fewer than ten atoms.", "run_times": ["r²SCAN and HSE06 on the channel's crystal (8 atoms): 8 s on 16 vCPUs (Intel Xeon).", "melt, quench and vibrations of the glass with PET-MAD, 6 runs (135 atoms): 3,420 to 3,479 s each on 4 vCPUs (AMD EPYC).", "r²SCAN relaxation of the glass in the DFT code, 6 runs (135 atoms): 154 to 451 s each on 16 vCPUs (AMD EPYC).", "levels of the glass in the DFT code, once with HSE06 and twice with dielectric-dependent PBE0, 6 runs (135 atoms): 289 to 646 s each on 16 vCPUs (AMD EPYC, Intel Xeon).", "melt and quench of the insulator on the channel with PET-MAD, 10 runs (306 atoms): 882 to 3,652 s each on 16 vCPUs (AMD EPYC, Intel Xeon).", "r²SCAN relaxation of the stack in the DFT code, 10 runs (402 atoms): 173 to 358 s each on 16 vCPUs (AMD EPYC, Intel Xeon)."]}